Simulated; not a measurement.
{"formula": "BaNd2Ti3O10", "space_group": "P2_1/m", "property": "formation and cohesive energy", "units": {"formation energy": "eV per atom"}, "notes": ["These energies are for 0 K, without zero-point motion, and without spin–orbit coupling unless their method names it.", "The starting structure is a calculated one from the Materials Project, with 64 atoms in the primitive cell.", "Our PAW files hold the 4f electrons of Nd in the core, as those of a trivalent ion, so its 4f moments and levels are left out unless a method treats that shell by name.", "A method without structure_from relaxed the crystal itself. Its time sums all of its runs on this crystal, with any search of magnetic orders. A method with structure_from starts from that ground state, whose runs its time leaves out, and so does one with relaxed_again_from, which then relaxes the crystal by its own method. Runs on elements and free atoms, which many crystals share, are mostly left out too. Machines differ, so like runs' times can differ severalfold. K-points are counted before symmetry."], "caution": "Some of these results are doubtful; see the notes after them.", "calculated": {"the local density approximation": [{"method": "LDA", "program": "dft", "notes": ["Its PAW files were made for PBE, and in tests two programs' LDA formation energies typically differed by 0.01 eV per atom, and by 0.02 in oxides."], "caution": "Some of these results are doubtful; see the notes after them.", "values": {"formation energy": -3.597}, "vCPU_hours": 1.8, "longest_run": "LDA relaxation (64 atoms, 12 k-points, 17 steps): 3.2 min on 16 vCPUs (AMD EPYC)"}], "GGAs": [{"method": "BLYP", "program": "dft", "values": {"formation energy": -3.35}, "vCPU_hours": 1.5, "longest_run": "BLYP relaxation (64 atoms, 12 k-points, 11 steps): 3.0 min on 16 vCPUs (Intel Xeon)"}, {"method": "PBE", "program": "dft", "values": {"formation energy": -3.221}, "vCPU_hours": 1.7, "longest_run": "PBE relaxation (64 atoms, 12 k-points, 9 steps): 2.4 min on 16 vCPUs (Intel Xeon)"}, {"method": "PBEsol", "program": "dft", "caution": "Some of these results are doubtful; see the notes after them.", "values": {"formation energy": -3.321}, "vCPU_hours": 2.9, "longest_run": "PBEsol relaxation (64 atoms, 12 k-points, 24 steps): 6.2 min on 16 vCPUs (Intel Xeon)"}, {"method": "revPBE", "program": "dft", "values": {"formation energy": -3.059}, "vCPU_hours": 1.6, "longest_run": "revPBE relaxation (64 atoms, 12 k-points, 12 steps): 1.8 min on 16 vCPUs (AMD EPYC)"}, {"method": "RPBE", "program": "dft", "values": {"formation energy": -3.044}, "vCPU_hours": 1.5, "longest_run": "RPBE relaxation (64 atoms, 12 k-points, 11 steps): 2.3 min on 16 vCPUs (AMD EPYC)"}], "GGAs with dispersion forces": [{"method": "PBE+D3", "program": "dft", "values": {"formation energy": -3.286}, "vCPU_hours": 1.5, "longest_run": "PBE+D3 relaxation (64 atoms, 12 k-points, 14 steps): 2.0 min on 16 vCPUs (AMD EPYC)"}, {"method": "revPBE+D3", "program": "dft", "values": {"formation energy": -3.186}, "vCPU_hours": 2.2, "longest_run": "revPBE+D3 relaxation (64 atoms, 12 k-points, 12 steps): 3.5 min on 16 vCPUs (Intel Xeon)"}], "meta-GGAs": [{"method": "r²SCAN", "program": "dft", "caution": "Some of these results are doubtful; see the notes after them.", "values": {"formation energy": -3.538}, "vCPU_hours": 0.99, "longest_run": "r²SCAN single point (64 atoms, 48 k-points): 68 s on 16 vCPUs (Intel Xeon)", "notes_on_the_results": {"notes": ["Its formation energy is from bcc Ba (space group Im-3m), double hcp Nd (space group P6_3/mmc), ω-Ti (space group P6/mmm, lower in r²SCAN than its usual form) and O₂ molecules."]}}, {"method": "r²SCAN+D3", "program": "dft", "caution": "Some of these results are doubtful; see the notes after them.", "values": {"formation energy": -3.572}, "vCPU_hours": 1.3, "longest_run": "r²SCAN+D3 relaxation (64 atoms, 12 k-points, 9 steps): 77 s on 16 vCPUs (Intel Xeon)"}, {"method": "r²SCAN+D4", "program": "dft", "caution": "Some of these results are doubtful; see the notes after them.", "values": {"formation energy": -3.593}, "vCPU_hours": 0.72, "longest_run": "r²SCAN+D4 single point (64 atoms, 48 k-points): 42 s on 16 vCPUs (Intel Xeon)"}, {"method": "r²SCAN+rVV10", "program": "dft", "caution": "Some of these results are doubtful; see the notes after them.", "values": {"formation energy": -3.601}, "vCPU_hours": 0.83, "longest_run": "r²SCAN+rVV10 single point with band energies (64 atoms, 12 k-points, bands at 59 k-points): 60 s on 16 vCPUs (Intel Xeon)", "notes_on_the_results": {"notes": ["Its formation energy is from bcc Ba (space group Im-3m), double hcp Nd (space group P6_3/mmc), ω-Ti (space group P6/mmm, lower in r²SCAN+rVV10 than its usual form) and O₂ molecules."]}}], "hybrid functionals": [{"method": "B3LYP", "program": "dft", "caution": "Some of these results are doubtful; see the notes after them.", "values": {}, "vCPU_hours": 24, "longest_run": "B3LYP relaxation (64 atoms, 8 k-points, 13 steps): 36 min on 32 vCPUs (AMD EPYC)"}, {"method": "HSE06", "program": "dft", "caution": "Some of these results are doubtful; see the notes after them.", "values": {"formation energy": -3.384}, "vCPU_hours": 30, "longest_run": "HSE06 relaxation (64 atoms, 8 k-points, 12 steps): 41 min on 32 vCPUs (AMD EPYC)", "notes_on_the_results": {"notes": ["Its formation energy is from bcc Ba (space group Im-3m), double hcp Nd (space group P6_3/mmc), ω-Ti (space group P6/mmm, ferrimagnetic in the lowest state that our search found in HSE06, unlike the real metal; HSE06 puts this form 38 meV per atom lower than hcp Ti) and O₂ molecules."]}}, {"method": "HSE06+D3", "program": "dft", "caution": "Some of these results are doubtful; see the notes after them.", "values": {"formation energy": -3.451}, "vCPU_hours": 19, "longest_run": "HSE06+D3 relaxation (64 atoms, 8 k-points, 10 steps): 30 min on 32 vCPUs (AMD EPYC)", "notes_on_the_results": {"notes": ["Its formation energy is from bcc Ba (space group Im-3m), double hcp Nd (space group P6_3/mmc), ω-Ti (space group P6/mmm, ferrimagnetic in the lowest state that our search found in HSE06+D3, unlike the real metal; HSE06+D3 puts this form 37 meV per atom lower than hcp Ti) and O₂ molecules."]}}, {"method": "HSEsol", "program": "dft", "caution": "Some of these results are doubtful; see the notes after them.", "values": {"formation energy": -3.483}, "vCPU_hours": 22, "longest_run": "HSEsol relaxation (64 atoms, 8 k-points, 12 steps): 31 min on 32 vCPUs (AMD EPYC)", "notes_on_the_results": {"notes": ["Its formation energy is from bcc Ba (space group Im-3m), double hcp Nd (space group P6_3/mmc), ω-Ti (space group P6/mmm, ferrimagnetic in the lowest state that our search found in HSEsol, unlike the real metal; HSEsol puts this form 27 meV per atom lower than hcp Ti) and O₂ molecules."]}}, {"method": "PBE0", "program": "dft", "caution": "Some of these results are doubtful; see the notes after them.", "values": {}, "vCPU_hours": 46, "longest_run": "PBE0 relaxation (64 atoms, 8 k-points, 9 steps): 75 min on 32 vCPUs (Intel Xeon)"}, {"method": "r²SCAN0", "program": "dft", "caution": "Some of these results are doubtful; see the notes after them.", "values": {}, "vCPU_hours": 41, "longest_run": "r²SCAN0 relaxation (64 atoms, 8 k-points, 12 steps): 66 min on 32 vCPUs (AMD EPYC)"}, {"method": "r²SCANh", "program": "dft", "caution": "Some of these results are doubtful; see the notes after them.", "values": {}, "vCPU_hours": 41, "longest_run": "r²SCANh relaxation (64 atoms, 8 k-points, 10 steps): 63 min on 32 vCPUs (Intel Xeon)"}]}, "notes_on_the_results": {"notes_on_several_methods": [{"methods": ["LDA", "PBEsol", "r²SCAN", "r²SCAN+D3", "r²SCAN+D4", "r²SCAN+rVV10", "B3LYP", "HSE06", "HSE06+D3", "HSEsol", "PBE0", "r²SCAN0", "r²SCANh"], "note": "Its relaxation moved far from the starting structure, so its bonding may differ from the real crystal's."}]}}